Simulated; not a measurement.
{"formula": "CaTa2O6", "space_group": "Pnma", "property": "barrier to an ion's migration", "of": {"ion": "O", "charge": -2, "mechanism": "vacancy", "path": "the easiest that leads in all three directions"}, "method": {"name": "r²SCAN in a supercell, on paths from nudged elastic bands in the learned potential PET-MAD", "program": "The DFT code, with UPET 0.3.1 and ASE 3.30 for the paths", "known_error": "For doubly charged ions in crystals without moments we have compared only four barriers with measurements, which plain r²SCAN missed by 0.1 to 0.3 eV, three of them too low."}, "notes": ["The barrier is the least energy, above the lowest form of one isolated vacancy, at which the hops that were found join into one network in three directions. The energy to make the vacancy, its binding to other defects, and zero-point motion are left out.", "The supercell has 72 atoms and repeats every 9.2 Å, with the crystal's lattice held. The vacancy is made by removing O²⁻, against a uniform background charge, so no polaron goes with it.", "The potential's own figures come from structures that the learned potential PET-MAD relaxed and DFT didn't. The potential was trained on r²SCAN, and has no notion of charge.", "Within one search, any second potential only recalculates the energies, with no atom moved, and its figures aren't given here.", "An element's sites are numbered in the order in which the structure lists them.", "The search follows a limited number of forms and hops, and can miss a lower path.", "Fixed settings of the search for hops, unless a run says otherwise: BFGS relaxes the defect's forms to 0.015 eV/Å or for 150 steps, whichever comes first. Each hop is first relaxed halfway along, in up to 5 of the roomiest ways past the atoms in between. Only hops that may bear on a barrier, and a few more, get a band, by one of those ways. Another way gets one only if its middle lies below that band's top, so a lower way can be missed. A band starts with 5 to 9 images between its ends, and has springs of 1 eV/Å² and the improved tangent. FIRE moves it to 0.3 eV/Å or for 25 steps, and then, with its top image climbing and looser limits for the others, to 0.04 eV/Å or for 80 steps. A band that passes a resting place is split there. A top image that hasn't settled is then moved on its own, by BFGS. A hop is given up if its ends relax to other places, if over 0.12 eV/Å is left on its top image, or if an atom jumps over 2.2 Å between images. In a larger cell BFGS relaxes each form and saddle to 0.01 eV/Å or for 110 steps, with a saddle kept from moving along its unstable mode, or along its band if none is found. It counts as lost there if its fastest atom's distance to one of its 4 nearest neighbours changes by over 0.3 Å. Any band still running 120 minutes into the search is stopped, and so is any relaxation at 180 minutes.", "Fixed settings of the denser bands in PET-MAD: up to 12 hops that still have no saddle, and may decide the easiest path or the barrier that was asked for, get such bands from two starts, and keep the lower. Those have 7 to 35 images between their ends, whatever number the run has set, and springs of 5 eV/Å². FIRE moves them whole for up to 250 steps, and only then do their top images climb, by BFGS. They are given up 220 minutes into the search, and in this potential the search's other two limits on time are 180 minutes longer than usual.", "Fixed settings of DFT's correction of a hop: it takes up to 10 quasi-Newton steps, which start from the potential's force constants and move no atom over 0.2 Å. They end once the next is predicted to change the energy by under 0.02 eV, or 0.06 after the last that is allowed, and that change is added. A saddle whose first forces reach 0.15 eV/Å (rms) is also tested by a step off it, if any step is left.", "The values leave out spin–orbit coupling.", "The remaining notes are on the crystal's structure and ground state.", "In a wide-gap oxide of Ti, V, Nb, Ta, Mo or W, the gap in r²SCAN is typically 0 to 15% below the measured edge of absorption, by our tests."], "caution": "Some of these results are doubtful; see the notes after them.", "structure": {"cell": {"a": 11.095, "b": 7.505, "c": 5.362}, "sites": [["Ca", "4c", 0.0418, 0.25, 0.0417], ["Ta", "8d", 0.1412, 0.5056, 0.5378], ["O", "4c", 0.1448, 0.25, 0.4479], ["O", "4c", 0.378, 0.25, 0.1629], ["O", "8d", 0.024, 0.5406, 0.2711], ["O", "8d", 0.2123, 0.061, 0.8702]], "relaxed_in": "r²SCAN", "starting_structure": "a measured one from the Crystallography Open Database"}, "values": {"barrier_in_all_three_directions_eV": 1.33, "hops_calculated_in_DFT": [{"between": "O1 and O3", "length_Å": 2.73, "saddle_above_the_lowest_form_eV": 0.96}, {"between": "O2 and O3", "length_Å": 2.84, "saddle_above_the_lowest_form_eV": 1.04}, {"between": "O2 and O4", "length_Å": 2.8, "saddle_above_the_lowest_form_eV": 1.21}, {"between": "O3 and O4", "length_Å": 2.73, "saddle_above_the_lowest_form_eV": 1.33}, {"between": "O1 and O4", "length_Å": 2.78, "saddle_above_the_lowest_form_eV": 1.33}, {"between": "O1 and O4", "length_Å": 2.85, "saddle_above_the_lowest_form_eV": 1.46}, {"between": "O2 and O4", "length_Å": 2.77, "saddle_above_the_lowest_form_eV": 1.54}, {"between": "O3 and O4", "length_Å": 2.98, "saddle_above_the_lowest_form_eV": 1.57}, {"between": "O3 and O4", "length_Å": 3.09, "saddle_above_the_lowest_form_eV": 1.67}], "energy_above_the_lowest_form_eV": {"O2": 0.0, "O1": 0.01, "O3": 0.15, "O4": 0.6}, "neighbours_of_the_moving_ion": {"at_the_limiting_saddle": "1 Ta at 1.82 Å and 1 Ca at 2.19 Å", "nearest_other_atom_there": "O at 2.51 Å", "nearest_Ta_there_had_they_not_moved": "1.69 Å", "nearest_Ta_when_it_is_on_its_lattice_site": "2 at 1.90 to 2.01 Å"}, "by_the_learned_potential_alone": {"barrier_in_all_three_directions_without_size_correction_eV": null, "energies_along_the_limiting_hop_without_size_correction_eV": [0.08, 0.64, 1.21, 1.32, 1.15, 0.82, 0.5], "limiting_hop_bows_by_Å": 0.2}}, "ground_state": {"method": "r²SCAN", "program": "dft", "energy_above_hull_meV_per_atom": 0, "magnetic_order": "none"}, "notes_on_the_results": {"notes": ["As the potential relaxes it in this supercell, without DFT, the vacancy is lowest at O1. It is 0.08 eV higher at O3, 0.08 eV higher at O2 and 0.49 eV higher at O4.", "The potential's figures are counted from its own lowest form, which it puts 0.08 eV below the one that is lowest in r²SCAN.", "The path also needs 1 other kind of hop, with a lower saddle, which this calculation left to the potential.", "The barrier isn't corrected for the strain between the defect and its periodic copies, which is often worth 0.1 eV. The potential's correction, from a cell of 288 atoms (15.4 Å), wasn't applied, since its energies shift there against each other by up to 0.24 eV, which is more than strain would explain, so the cell's size may matter more than usual. With the larger cell's energies, the potential's own barrier would go from 1.32 to 1.41 eV. No elastic band was run there, and its forms and saddles were only relaxed again, so one of them may have turned into another.", "On the potential's vacancy and saddle, r²SCAN found forces of 0.16 eV/Å (rms). Relaxing them in r²SCAN moved atoms by up to 0.08 Å. That took 1 step for the vacancy and 1 step for the saddle.", "Of 24 candidate hops, the potential has a finished band for 12. The search dropped 1 of the 24 beforehand, for lying over about 8 eV halfway or for sliding to another resting place. With no correction for the cell's size, it has the limiting hop's top at 1.32 eV. The lowest hops that this calculation left to the potential are one from O3 to O3, of 2.59 Å, with its top at 0.70 eV; one from O2 to O3, of 2.74 Å, at 1.44 eV; one from O4 to O4, of 2.95 Å, at 1.97 eV. Those with no finished band include one from O1 to O3, of 2.87 Å, whose roughly relaxed middle lies at 1.50 eV.", "The easiest path, which crosses the crystal along b, takes 0.96 eV, by a calculation that rests partly on structures which only the potential relaxed.", "The potential's own barrier has no value, since the vacancy's forms shift against each other by 0.21 eV between supercells of 72 and 288 atoms. Taken as they stand, its energies give 1.32 eV in this supercell."]}, "run_times": {"this_property": ["The learned potential PET-MAD, relaxations and nudged elastic bands for a vacancy's hops, then single points of the smaller cell in PET-OMat (71 atoms, at least 12 paths, minima and saddles relaxed again with 287 atoms): 9.1 min on 16 vCPUs (Intel Xeon).", "The learned potential PET-MAD, finite-difference Hessian to precondition DFT's steps, 13 runs (71 atoms): 53 to 79 s each on 4 vCPUs (AMD EPYC), summing to 15 min.", "r²SCAN single point, 31 runs (71 atoms, 1 k-point, charged cell): 11 to 21 s each on 4 vCPUs (AMD EPYC), summing to 9.1 min.", "Together these used 4.0 vCPU-hours."]}}